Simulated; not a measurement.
{"formula": "GaAlO3", "space_group": "Pna2_1", "property": "spontaneous polarisation and its reversal", "method": {"name": "r²SCAN, by the Berry phase along a path from a relaxed non-polar structure, at 0 K", "program": "The DFT code, with our own scripts for that structure, the path, the branch and the barrier", "known_error": "In our tests on 22 ferroelectric phases, the polarisation at 0 K was typically 28% from the one measured at finite temperature and usually too high, by half or more in all five with barriers under 5 meV per atom. At worst it was 6.6 times the measured one in SrBi₂Ta₂O₉ and 3.5 times in Sn₂P₂S₆, or 1.9 and 2.3 times other published values, which we took up only after seeing those misses. No measurement tests the barrier or the field."}, "notes": ["The polarisation by this route is the change from the reference, a non-polar structure halfway to the reversed crystal, on the one branch that the Berry phase follows over 8 points of a path from there to the crystal, which are interpolated and not relaxed. It is the charge that this route carries, and one that moves other atoms, or turns whole molecules, can give another size or the opposite sign.", "The reference was relaxed with its symmetry held, and is given with its own axes, origin and order of sites.", "The ideal field comes from the path's steepest slope of the energy against the polarisation, with the whole crystal turning over at once. Real crystals switch at far lower fields, by moving the walls between domains, if they don't break down first.", "Of six far references that were found, DFT was given only the two that a learned potential, PET-OMat, chose after relaxing each itself. No value here is the potential's.", "The remaining notes are on the crystal's structure and ground state.", "The gap in r²SCAN is typically 20 to 30% too narrow, by our tests."], "caution": "Some of these results are doubtful; see the notes after them.", "structure": {"cell": {"a": 4.931, "b": 8.504, "c": 9.164}, "sites": [["Ga", "4a", 0.1726, 0.032, 0], ["Ga", "4a", 0.19, 0.3516, 0.2147], ["Al", "4a", 0.171, 0.3457, 0.7979], ["Al", "4a", 0.1863, 0.6634, 0.9933], ["O", "4a", 0.0064, 0.173, 0.8577], ["O", "4a", 0.009, 0.4894, 0.3686], ["O", "4a", 0.0236, 0.824, 0.8801], ["O", "4a", 0.1439, 0.3354, 0.604], ["O", "4a", 0.1572, 0.6706, 0.629], ["O", "4a", 0.1568, 0.0072, 0.5977]], "relaxed_in": "r²SCAN", "starting_structure": "a calculated one from the Materials Project"}, "values": {"spontaneous_polarisation_μC_per_cm2": null, "switching_barrier_upper_bound_meV_per_atom": 196, "polar_well_depth_upper_bound_meV_per_atom": 90.7, "ideal_switching_field_upper_bound_MV_per_cm": 424, "polarisation_by_this_route_μC_per_cm2": 21.6, "its_components_along_the_axes_μC_per_cm2": {"c": 21.6}, "quanta_between_branches_μC_per_cm2": {"c": 38.2}, "shifts_along_the_polarisation_Å": {"Ga1": 0.04, "Ga2": -0.17, "Al1": 0.45, "Al2": 0.12, "O1": 0.16, "O2": 0.04, "O3": -0.08, "O4": 0.08, "O5": 0.13, "O6": -0.33}, "reference_band_gap_eV": 1.77, "reference_energy_above_the_crystal_meV_per_atom": 179, "reference_structure": {"space_group": "P2/c", "cell": {"a": 9.633, "b": 8.188, "c": 5.079, "beta": 100.93}, "sites": [["Ga", "4g", 0.1257, 0.1555, 0.0245], ["Ga", "4g", 0.3871, 0.3422, 0.9599], ["Al", "4g", 0.1395, 0.4055, 0.4108], ["Al", "4g", 0.3701, 0.0835, 0.54], ["O", "2a", 0, 0, 0], ["O", "2f", 0.5, 0.0623, 0.25], ["O", "2f", 0.5, 0.4301, 0.25], ["O", "2f", 0.5, 0.7627, 0.25], ["O", "4g", 0.0391, 0.3579, 0.034], ["O", "4g", 0.2334, 0.4376, 0.7575], ["O", "4g", 0.2473, 0.2254, 0.3462], ["O", "4g", 0.282, 0.103, 0.8617]]}}, "ground_state": {"method": "r²SCAN", "program": "dft", "energy_above_hull_meV_per_atom": 27, "magnetic_order": "none"}, "notes_on_the_results": {"notes": ["The polarisation is given as this route's and not as the crystal's, since the route carries so little charge for its barrier that a field is unlikely to drive it.", "The shifts of the crystal's sites run from the reference to the crystal, and are measured from the mean of the O atoms. The largest shift in any direction is 1.05 Å, of O.", "The path has a hump, 62% of the way from the crystal to the reference. It may be far smaller or absent on a better path, and another route could be easier. Without the hump, the barrier would be the reference's own height.", "The path has a gap at every point that was calculated.", "Another reference, in space group P2/c, lies 90.7 meV per atom above the crystal, so the polar well is at most that deep. Its unrelaxed path's barrier is 314 meV per atom. It gives the same polarisation.", "The search went on to far references, which take a large shear, or a shift of over 1.2 Å for some atom or 0.56 Å as a root mean square. Their paths' values are printed only for comparison, since a real crystal may well not switch by so long a route.", "A far one, in space group Pccn, lies 223 meV per atom above the crystal. Its unrelaxed path's barrier is 288 meV per atom, and it carries 93.0 μC/cm².", "A far one, in space group P2_1/c, lies 90.4 meV per atom above the crystal. Its unrelaxed path's barrier is 769 meV per atom, and it carries 21.6 μC/cm²."]}, "run_times": {"this_property": ["r²SCAN relaxation, 8 runs (40 atoms, 24 k-points): from 7 s (2 steps) to 23 s (10 steps) on 16 vCPUs (AMD EPYC), summing to 2.2 min.", "r²SCAN single point, 5 runs (40 atoms): from 11 s (96 k-points) to 25 s (100 k-points) on 16 vCPUs (AMD EPYC), summing to 94 s.", "r²SCAN single point with band energies, 10 runs (40 atoms, 24 k-points): from 8 s (bands at 11 k-points) to 22 s (bands at 69 k-points) on 16 vCPUs (AMD EPYC), summing to 2.4 min.", "r²SCAN single point with band energies (40 atoms, 24 k-points, bands at 4 k-points): 20 s on 4 vCPUs (AMD EPYC).", "r²SCAN single point with Berry-phase polarisation, 25 runs (40 atoms): from 50 s to 2.4 min (both of those: 45 k-points) on 16 vCPUs, summing to 34 min.", "r²SCAN single point with Berry-phase polarisation, 11 runs (40 atoms, 45 k-points): 85 s to 4.0 min each on 4 vCPUs (AMD EPYC), summing to 34 min.", "The learned potential PET-OMat, screening of polarisation-switching paths (40 atoms, 6 paths): 54 s on 4 vCPUs (Intel Xeon).", "Together these used 13 vCPU-hours."]}}